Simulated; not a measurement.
{"formula": "LiPdPSe4", "space_group": "I4/mcm", "property": "effective masses", "method": {"name": "r²SCAN without spin–orbit coupling or phonons, as the bare bands' conductivity masses, averaged over each edge's carriers at 300 K", "program": "The DFT code and BoltzTraP2 26.3.1"}, "notes": ["A carrier's mass is the harmonic mean over directions.", "The distance to the next band is the least at one k-point, among the states within 0.1 eV of the edge.", "Coordinates of k are in the reciprocal axes of the conventional cell."], "caution": "Some of these results are doubtful; see the notes after them.", "values": {"electron_mass_mₑ": 0.43, "electron_masses_by_direction_mₑ": {"in the ab plane": 0.94, "along c": 0.21}, "electron_density_of_states_mass_mₑ": 1.0, "effective_density_of_conduction_states_at_300_K_per_cm3": 2.6e+19, "conduction_bottom_at": "zone-boundary point k = (0.5, 0.5, 0)", "distance_to_the_next_conduction_band_eV": 0.52, "hole_mass_mₑ": 1.0, "hole_masses_by_direction_mₑ": {"in the ab plane": 0.86, "along c": 1.5}, "hole_density_of_states_mass_mₑ": 1.0, "effective_density_of_valence_states_at_300_K_per_cm3": 2.6e+19, "valence_top_at": "zone-boundary point k = (0, 0, 1)", "distance_to_the_next_valence_band_eV": 0.58}, "structure": {"cell": {"a": 7.349, "c": 13.031}, "sites": [["Li", "4a", 0, 0, 0.25], ["Pd", "4d", 0, 0.5, 0], ["P", "4b", 0, 0.5, 0.25], ["Se", "16l", 0.1611, 0.6611, 0.1385]], "relaxed_in": "r²SCAN", "starting_structure": "a calculated one from the Open Quantum Materials Database"}, "ground_state": {"method": "r²SCAN", "program": "dft", "energy_above_hull_meV_per_atom": 48, "magnetic_order": "none"}, "notes_on_the_results": {"notes": ["The gap of these bands, 0.84 eV, is well under HSE06's with spin–orbit coupling, 1.52, so a light band's mass is probably too light.", "The remaining notes are on the crystal's structure and ground state.", "At its size, the gap in r²SCAN is typically 20 to 40% too narrow, by our tests, and can be under half the real one."], "on_the_method": {"known_error": "These bands' gap is far from HSE06's, which our tests don't cover, and a light band's mass can then be off by a factor of two or more."}}, "run_times": {"this_property": ["r²SCAN single point with band energies (14 atoms, 75 k-points, bands at 22 k-points): 37 s on 4 vCPUs (Intel Xeon).", "r²SCAN single point with band energies, 5 runs (14 atoms, 75 k-points): from 28 s (bands at 253 k-points) to 41 s (bands at 320 k-points) on 16 vCPUs (Intel Xeon), summing to 2.9 min.", "BoltzTraP2, band interpolation and Boltzmann transport (14 atoms, 3 bands, 617 irreducible k-points): 9 s on 4 vCPUs (AMD EPYC).", "Together these used 50 vCPU-minutes."]}}